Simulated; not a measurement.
{"formula": "La3Ce2UN6", "space_group": "C2/m", "property": "magnetic ground state among collinear orders", "method": {"name": "r²SCAN", "program": "dft", "known_error": "On compounds of Ce, Yb and the actinides in our tests, it told rightly whether a magnet has a net moment or is an antiferromagnet in 29 of 41, and gave moments to 30 of 43 that have no magnetic order. Its competing phases and elements may have used any of our builds. Put on one zero, their energies agreed within 0.13 meV per atom in nine of ten, but about one magnetic run in fifty ended in another state."}, "notes": ["The moments are spins alone, and a site's is that within a sphere whose radius is about 0.4 of its atom's shortest bond.", "The values with spin–orbit coupling rest on a further run, with no atom moved and the spins started along c. All the others leave it out. A small change in an actinide's spin doesn't show that the coupling matters little.", "r²SCAN leaves the 4f electron of trivalent Ce at the Fermi level, which can make an insulator a metal. A partly filled 4f shell has several states in r²SCAN, and a calculation can end in one that is up to 0.1 eV per atom above the lowest.", "A partly filled 5f shell has several states in r²SCAN, and a calculation can end in one that is up to 0.1 eV per atom above the lowest, with another gap and another ranking of the magnetic orders. In our tests, r²SCAN's volumes for metals with moments on uranium ran from 4% too small to 7% too large. In our tests against measurement, r²SCAN bound U₂N₃ too strongly, by 0.12 to 0.15 eV per atom, though it had UN's formation energy right.", "The moments on uranium are the spins alone, without the orbital moment, which opposes the spin and is usually as large or larger. The real moments on uranium, and their order, may be quite different, and in many such metals they vanish.", "DFT can miss strong correlation in the 5f bands of uranium, so the real states at the Fermi level may be quite different.", "r²SCAN can give a metal moments that are too large, or that the real one lacks, and can choose the wrong order.", "The moment on Ce is the spin alone, without the orbital moment, which opposes the spin and is usually larger."], "caution": "Some of these results are doubtful; see the notes after them.", "values": {"magnetic_order": "antiferromagnetic", "kind_of_order_is_decided_in_this_method": true, "net_moment_μB_per_formula_unit": 0.0, "site_moments_μB": {"Ce": [0.6, -0.6], "U": [0.73, -0.73]}, "with_spin_orbit": {"sizes_of_spin_moments_μB": {"Ce": 0.57, "U": 0.61}}, "without_it_on_the_same_k_points": {"sizes_of_spin_moments_μB": {"Ce": 0.6, "U": 0.73}}, "list_of_orders": [{"order": "spins opposed in 2/3 of the U–U pairs at 6.27 Å, all at 6.32 Å and 2/3 of the Ce–U pairs at 3.62 Å", "energy_meV_per_magnetic_atom": -19.7}, {"order": "the ground state's order (spins opposed in 2/3 of the U–U pairs at 6.27 Å, none at 6.32 Å and 2/3 of the Ce–U pairs at 3.62 Å)", "energy_meV_per_magnetic_atom": -17.1}, {"order": "spins opposed in none of the U–U pairs at 6.27 Å, all at 6.32 Å and all of the Ce–U pairs at 3.62 Å", "energy_meV_per_magnetic_atom": -16.1}, {"order": "Ce opposed to U (spins opposed in none of the U–U pairs at 6.27 Å, none at 6.32 Å and all of the Ce–U pairs at 3.62 Å)", "energy_meV_per_magnetic_atom": -12.9}, {"order": "parallel spins", "energy_meV_per_magnetic_atom": 0}]}, "structure": {"cell": {"a": 6.272, "b": 10.858, "c": 6.307, "beta": 109.26}, "sites": [["La", "2a", 0, 0, 0], ["La", "4g", 0, 0.3311, 0], ["Ce", "4h", 0, 0.1664, 0.5], ["U", "2d", 0, 0.5, 0.5], ["N", "4i", 0.2662, 0, 0.7213], ["N", "8j", 0.2245, 0.3473, 0.714]], "relaxed_in": "r²SCAN", "starting_structure": "a calculated one from the Alexandria database"}, "ground_state": {"method": "r²SCAN", "program": "dft", "energy_above_hull_meV_per_atom": 0}, "notes_on_the_results": {"notes": ["By their coarse meshes of k-points, the list's energies can be several meV off.", "U spins are opposed in 2/3 of the U–U pairs at 6.27 Å and in none at 6.31 Å. Ce spins are opposed in 2/3 of the Ce–Ce pairs at 3.62 Å. The spins form alternating (110) layers, 1.7 Å apart.", "This is the lowest state found from 14 collinear starts. The list's distances and energies, per Ce or U atom, are from rougher runs with fewer k-points, on the structure relaxed from parallel spins. With the two compared states relaxed and with the full k-points, this state lies 19.0 meV per Ce or U atom below parallel spins. The order that is lowest in the list ends 0.1 meV per Ce or U atom above this one. The list leaves out further states, from −14.1 up."]}}